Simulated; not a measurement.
{"formula": "MgZn2MoN4", "space_group": "I-42m", "property": "Bader charges", "method": {"name": "r²SCAN, with Bader's analysis of the density", "program": "our DFT code", "known_error": "In our tests on over 100 crystals, our DFT code's and VASP's mean charges of an element differed by 0.01 e in the median, and by about 0.3 e at most, in perchlorates, where our DFT code's match a calculation with all the electrons."}, "notes": ["A Bader charge is not an oxidation state: in a salt it's usually smaller, and in an alloy it also counts how the atoms share the space.", "Our own script averages the atoms' charges, and gives any maximum of the density on a bond between two like atoms of a non-metal or metalloid to those atoms.", "The remaining notes are on the crystal's structure and ground state.", "The gap in r²SCAN is typically 20 to 30% too narrow, by our tests."], "values": {"mean_charges_e": {"Mg": 1.71, "Zn": 1.13, "Mo": 2.25, "N": -1.55}, "mean_basin_volumes_Å3": {"Mg": 5.3, "Zn": 10.9, "Mo": 11.3, "N": 15.0}}, "structure": {"cell": {"a": 4.69, "c": 8.945}, "sites": [["Mg", "2a", 0, 0, 0], ["Zn", "4d", 0, 0.5, 0.25], ["Mo", "2b", 0, 0, 0.5], ["N", "8i", 0.23, 0.23, 0.3803]], "relaxed_in": "r²SCAN", "starting_structure": "a calculated one from the Alexandria database"}, "ground_state": {"method": "r²SCAN", "program": "our DFT code", "energy_above_hull_meV_per_atom": 12, "magnetic_order": "none"}, "run_times": {"this_property": ["Our DFT code, r²SCAN single point with Bader charges (8 atoms, 432 k-points): 15 s on 4 vCPUs (AMD EPYC)."]}}